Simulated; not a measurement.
{"formula": "NaCeClF4", "space_group": "C2/m", "property": "orbital make-up of the electronic states", "method": {"name": "r²SCAN, with Löwdin's projections of the states", "program": "our DFT code", "known_error": "In our tests on 61 crystals, our DFT code and VASP agreed within 0.05 eV on a centre and 1 point on a share nine times in ten, but another choice of orbitals often changes a share by 10 to 60% of itself, and typically moves a centre by 0.1 eV, or by 0.3 for an early metal's d and 0.7 for a metal's p."}, "notes": ["Our DFT code projects the states on free atoms' orbitals, made orthogonal by Löwdin's method, and our own script averages over energy, so counts and shares are approximate.", "A shell's centre is the mean energy of the middle 80% of its filled states, over all its element's atoms, and its marks are the means around their 10% and 90% points. Its count includes its share of the bonds, so a formally empty shell has one too.", "What a shell has below the lowest energy that is counted, as in the 2s bands of N, O and F, is left out, so its count can be short.", "Energies are from the valence-band top, and states are counted down to −12 eV. A shell may have gaps between its marks, so its centre is a mean and needn't be a level. Weight in a distant band can pull a mark far out, and the centre too.", "The shares of the highest filled and the lowest empty state are means over any states that are degenerate with them. Those within 0.3 eV can differ, since a flatter band nearby can outweigh that state.", "The rest of the states lies in shells that aren't named, such as most elements' outer s, or in no orbital, as between the atoms. Most metals' empty p shells aren't projected on, so their neighbours' counts and shares take in part of that weight.", "The d shell of Ce is wide enough to take in part of the neighbours' states, so its weight in the filled states can be too high.", "These states are calculated without spin–orbit coupling, which would split Ce 4f.", "The remaining notes are on the crystal's structure and ground state.", "The gap of a halide in r²SCAN is typically 25 to 35% too narrow, by our tests."], "structure": {"cell": {"a": 11.063, "b": 7.073, "c": 6.603, "beta": 100.98}, "sites": [["Na", "4i", 0.1097, 0, 0.3499], ["Ce", "4i", 0.2809, 0, 0.889], ["Cl", "4i", 0.4616, 0, 0.2249], ["F", "4i", 0.0915, 0, 0.73], ["F", "4i", 0.2843, 0, 0.5716], ["F", "8j", 0.1833, 0.1873, 0.1218]], "relaxed_in": "r²SCAN", "starting_structure": "a calculated one from the Alexandria database"}, "values": {"filled_shells": {"Ce 5d": {"electrons_per_atom": 1.2, "centre_eV": -3.77, "lower_mark_eV": -4.7, "upper_mark_eV": -1.6}, "Ce 4f": {"electrons_per_atom": 0.8, "centre_eV": -2.46, "lower_mark_eV": -3.9, "upper_mark_eV": -0.6}, "Cl 3p": {"electrons_per_atom": 5.3, "centre_eV": -0.96, "lower_mark_eV": -2.2, "upper_mark_eV": -0.3}, "F 2p": {"electrons_per_atom": 5.5, "centre_eV": -3.23, "lower_mark_eV": -4.4, "upper_mark_eV": -2.4}}, "shares_within_0.3_eV_of_the_valence_band_top_percent": {"Cl 3p": 86, "Ce 4f": 8, "F 2p": 3, "Ce 5d": 2, "the rest": 1}, "shares_within_0.3_eV_of_the_conduction_band_bottom_percent": {"Ce 4f": 96, "F 2p": 3, "Cl 3p": 1, "the rest": 1}, "shares_of_the_highest_filled_state_percent": {"Cl 3p": 85, "Ce 4f": 8, "F 2p": 4, "Ce 5d": 2, "the rest": 1}, "shares_of_the_lowest_empty_state_percent": {"Ce 4f": 98, "F 2p": 1}}, "ground_state": {"method": "r²SCAN", "program": "our DFT code", "energy_above_hull_meV_per_atom": 62, "magnetic_order": "none"}, "run_times": {"this_property": ["Our DFT code, r²SCAN single point with density of states (14 atoms, 100 k-points, 900-point k-mesh for the density of states): 51 s on 16 vCPUs (Intel Xeon)."]}}